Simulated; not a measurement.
{"formula": "Ti3AlN", "space_group": "Pm-3m", "property": "a calculation that gave no result", "of": {"calculation": "a core-hole calculation", "settings": {"element": "Ti", "functional": "hse06"}}, "method": {"name": "a core-hole calculation in HSE06, for the crystal as relaxed in r²SCAN", "program": "dft"}, "notes": ["The remaining notes are on the crystal's structure and ground state.", "A real form can lie above another if it is made at high pressure or temperature. DFT can also misrank two forms, as r²SCAN puts rutile above anatase, and hcp Co above bcc."], "structure": {"cell": {"a": 4.111}, "sites": [["Ti", "3c", 0, 0.5, 0.5], ["Al", "1a", 0, 0, 0], ["N", "1b", 0.5, 0.5, 0.5]], "relaxed_in": "r²SCAN", "starting_structure": "a calculated one from the Materials Project"}, "ground_state": {"method": "r²SCAN", "program": "dft", "energy_above_hull_meV_per_atom": 55, "magnetic_order": "none"}, "notes_on_the_results": {"notes": ["The DFT code gave no binding energy, since with the hole the supercell's moments or occupations changed by more than it allows for a hole.", "The remaining notes are on the crystal's structure and ground state.", "The crystal lies 55 meV per atom above another structure of this formula, one built by analogy with a form of Hf₃AlN, in space group Cmcm."]}, "run_times": {"this_calculation": ["HSE06 single point (5 atoms, 432 k-points): 17 s on 16 vCPUs (AMD EPYC).", "HSE06 ΔSCF core-level binding energy from a ground state and a spin-polarised core-hole run, with its final state rejected (40 atoms, 54 k-points): 26 min on 32 vCPUs (AMD EPYC).", "Together these used 14 vCPU-hours."]}}